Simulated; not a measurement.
{"formula": "Rb3Ca2Br3Cl4", "space_group": "Immm", "property": "spin–orbit splittings at the band edges", "method": {"name": "r²SCAN with spin–orbit coupling", "program": "dft", "known_error": "In our tests on 11 semiconductors with no atom heavier than tellurium, r²SCAN's split-off energies were typically 5% under the measured ones (in Carrier and Wei, arXiv:cond-mat/0403409), while its gaps are usually too narrow, and its spin splittings have had only one test against measurement (Sakano et al., arXiv:1205.3005)."}, "notes": ["The bands, and so the gap, were made self-consistent with spin–orbit coupling, with no atom moved.", "The crystal has an inversion, which with time reversal keeps every level twofold, so no band's spins are split.", "Coordinates of k are in the reciprocal axes of the conventional cell.", "The remaining notes are on the crystal's structure and ground state.", "The gap of a halide in r²SCAN+rVV10 is typically 25 to 35% too narrow, by our tests."], "structure": {"cell": {"a": 5.309, "b": 5.604, "c": 27.485}, "sites": [["Rb", "2a", 0, 0, 0], ["Rb", "4i", 0, 0, 0.1832], ["Ca", "4i", 0, 0, 0.3952], ["Br", "2c", 0.5, 0.5, 0], ["Br", "4j", 0.5, 0, 0.0968], ["Cl", "4i", 0, 0, 0.2987], ["Cl", "4j", 0.5, 0, 0.3972]], "relaxed_in": "r²SCAN+rVV10", "starting_structure": "a calculated one from the Alexandria database"}, "values": {"r²SCAN_gap_without_the_coupling_eV": 5.18, "r²SCAN_gap_with_the_coupling_eV": 5.13, "valence_top_at": "zone-boundary point k = (0.5, 0.5, 0)", "conduction_bottom_at": "Γ", "valence_spin_splitting_meV": 0, "valence_spin_splitting_coefficient_α_eV_Å": 0, "conduction_spin_splitting_meV": 0, "conduction_spin_splitting_coefficient_α_eV_Å": 0}, "ground_state": {"method": "r²SCAN+rVV10", "program": "dft", "energy_above_hull_meV_per_atom": 45, "magnetic_order": "none"}, "notes_on_the_results": {"notes": ["Without the coupling, neither edge is a threefold level that lies clear of the other bands, so no split-off energy is given."]}, "run_times": {"this_property": ["r²SCAN single point, 2 runs (12 atoms): 6 s (25 k-points) and 13 s (100 k-points) on 4 vCPUs (Intel Xeon).", "r²SCAN single point with band energies (12 atoms, 25 k-points, bands at 47 k-points): 12 s on 16 vCPUs (Intel Xeon).", "r²SCAN single point with band energies (12 atoms, 25 k-points, bands at 9 k-points): 10 s on 4 vCPUs (Intel Xeon).", "r²SCAN+SOC single point with band energies (12 atoms, 25 k-points, with a search for the band edges over many further k-points): 30 s on 16 vCPUs (Intel Xeon).", "Together these used 13 vCPU-minutes."]}}